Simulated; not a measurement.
{"formula": "Zr4Cu2O", "space_group": "Fd-3m", "property": "relaxed structure and formation energy", "method": {"name": "r²SCAN", "program": "dft", "known_error": "On alloys and other crystals with few anions or none in our tests, it missed measured formation enthalpies by 0.05 eV per atom and volumes by 1.5% on average. Its competing phases and elements may have used any of our builds. Put on one zero, their energies agreed within 0.13 meV per atom in nine of ten, but about one magnetic run in fifty ended in another state."}, "notes": ["A learned potential took the relaxation's first steps, and DFT finished it. No distortion of lower symmetry was looked for, except any that an order of spins or orbitals brings, so the crystal may be unstable against one.", "The hull is built from a list of measured and predicted phases of these elements, in the same method. Most of those were relaxed by a learned potential and then loosely by DFT, which in a few left the potential's cell as it was.", "In our tests the cohesive energies of 22 transition metals missed by 0.4 eV per atom on average, and a compound carries its elements' errors in proportion.", "The states at the Fermi level are averaged over about 0.1 eV.", "A label such as Zr1 counts that element's sites, in the structure's order.", "The formation energy is relative to ω-Zr (lower in r²SCAN than its usual form), fcc Cu and O₂ molecules.", "Our list of phases has no other structure of this formula, so none was compared.", "r²SCAN binds monovalent Cu in oxides too weakly against divalent Cu and the metal, by about 0.1 eV for each Cu atom in our test against measurement. So it makes Cu₂O unstable against CuO and Cu, though the real one is stable."], "caution": "Some of these results are doubtful; see the notes after them.", "values": {"formation_energy_eV_per_atom": -0.984, "energy_above_hull_meV_per_atom": 0, "cohesive_energy_eV_per_atom": 5.75, "band_gap_eV": 0.0, "states_at_fermi_level_per_eV_per_atom": 0.57, "unenhanced_sommerfeld_coefficient_mJ_per_K2_per_mol_of_atoms": 1.35, "density_g_per_cm3": 7.31, "volume_Å3_per_atom": 16.5, "magnetic_order": "ferromagnetic", "kind_of_order_is_decided_in_this_method": false, "net_moment_μB_per_formula_unit": 1.23, "dimensions_of_bonding": 3, "is_polar": false, "nearest_neighbours_Å": {"Zr–O": 2.28, "Zr–Cu": 2.66}, "neighbours": {"Zr1": "6 Cu at 2.66 Å and 6 Zr at 3.21 Å [icosahedron]", "Zr2": "2 O at 2.28 Å (144° apart), 4 Cu (2 at 2.90 and 2 at 3.22 Å) and 10 Zr (4 at 3.17, 2 at 3.21 and 4 at 3.28 Å)", "Cu": "9 Zr (3 at 2.66, 3 at 2.90 and 3 at 3.22 Å) and 3 Cu at 2.89 Å", "O": "6 Zr at 2.28 Å [OZr₆ octahedron]"}, "lowest_mixture_of_other_formulas": [{"formula": "Zr3CuO", "space_group": "Cmcm", "share_of_atoms": 0.714, "formation_energy_eV_per_atom": -1.275, "structure_is_from": "Alexandria"}, {"formula": "Zr7Cu10", "space_group": "Cmce", "share_of_atoms": 0.187, "formation_energy_eV_per_atom": -0.183, "structure_is_from": "the Materials Project"}, {"formula": "Zr2Cu", "space_group": "I4/mmm", "share_of_atoms": 0.099, "formation_energy_eV_per_atom": -0.128, "structure_is_from": "the Materials Project"}], "energy_above_that_mixture_meV_per_atom": -26}, "structure": {"origin_choice": 2, "cell": {"a": 12.271}, "sites": [["Zr", "16c", 0, 0, 0], ["Zr", "48f", 0.4424, 0.125, 0.125], ["Cu", "32e", 0.2083, 0.2083, 0.2083], ["O", "16d", 0.5, 0.5, 0.5]], "relaxed_in": "r²SCAN", "before_relaxation": {"source": "a guess, made by putting other elements into another crystal's structure, and relaxing or resizing it with learned potentials", "space_group": "Fd-3m", "origin_choice": 2, "cell": {"a": 12.284}, "sites": [["Zr", "16c", 0, 0, 0], ["Zr", "48f", 0.4438, 0.125, 0.125], ["Cu", "32e", 0.2076, 0.2076, 0.2076], ["O", "16d", 0.5, 0.5, 0.5]]}}, "notes_on_the_results": {"notes": ["The relaxed crystal is itself among the listed phases, one built by analogy with a form of Ti₄Cu₂O.", "The magnetic order is undecided, since a rougher run with opposed spins, which are slight within the atomic spheres, ended near or below parallel spins and wasn't followed up. DFT often gives a metal weak moments that the real one lacks, so this one's may not be real."]}, "run_times": {"relaxation_and_ground_state": ["The learned potential PET-MAD, first guess at the structure, which DFT may not use (28 atoms): 11 s on 4 vCPUs (Intel Xeon).", "r²SCAN single point, 5 runs (28 atoms): from 19 s (4×4×4 k-mesh, light settings) to 47 s (4×4×4 k-mesh, spin-polarised, light settings) on 4 vCPUs (AMD EPYC), summing to 2.6 min.", "r²SCAN single point, 7 runs: from 10 s (28 atoms, 6×6×6 k-mesh) to 2.3 min (56 atoms, 32 k-points, spin-polarised, light settings) on 16 vCPUs (AMD EPYC), summing to 4.6 min.", "r²SCAN relaxation, 2 runs (28 atoms, 5×5×5 k-mesh, 4 steps): 15 s and 26 s (spin-polarised) on 16 vCPUs (AMD EPYC).", "r²SCAN single point with band energies (28 atoms, 6×6×6 k-mesh, bands at 29 k-points, spin-polarised): 40 s on 16 vCPUs (AMD EPYC).", "Together these used 1.8 vCPU-hours."]}}